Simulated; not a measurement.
{"material": "amorphous Al₀.₇Ta₀.₃O₁.₅₄N₀.₁₇ on 4H-SiC", "family": "amorphous insulators on GaN and silicon carbide", "design": {"channel": "4H-SiC", "host": "Al", "guest": "Ta", "share": 0.3, "nitrogen": 0.1}, "what": "one periodic stack of amorphous Al₀.₇Ta₀.₃O₁.₅₄N₀.₁₇ and 4H-SiC(0001), with two interfaces", "formula": "Al28Ta12C120H24N8O72Si120", "method": "Quenched from the melt with the learned potential PET-MAD, and partly relaxed in r²SCAN with the channel's inner planes held. The barriers use this stack's line-up, HSE06 edges for the channel, and dielectric-dependent PBE0 edges for the vibrating glass. The channel is two mirrored halves, whose backs are capped with hydrogen and face each other across a gap.", "check_against_measurements": {"summary": "Barriers for holes were compared with 18 photoemission values from three groups, mostly of simple oxides on GaN. A change of insulator within one group's values was 0.63 eV off, against 1.03 eV for predicting no change, but among the metal oxides alone it was hardly better than predicting no change. Barriers for electrons failed the same check (1.6 eV off, no better than no change), and oxynitrides, the interface's own dipole and the other properties are unchecked.", "properties": {"barrier for holes": {"bar": "missed, with an error in a change of 0.63 eV, where 0.5 was allowed and predicting no change gives 1.03", "least_change_taken_as_resolved": "0.65 eV"}}, "failed": {"barrier for electrons": "an error in a change of 1.63 eV, against a bar of 0.50 and 1.60 for predicting no change"}}, "known_limit": "Against 12 measured cases on GaN and SiC, ten of this method's conduction edges were within about 0.8 eV, as often high as low. MgO's was about 3 eV too low, and that of an oxide of Al and Ti 1.5 eV too high. So a change in the barrier for electrons between insulators was no better than predicting none.", "caveats": ["By our own rule, a cell is partly crystallised if its cations' strongest Bragg peak is over half a perfect crystal's. Glassy ones have 0.15 to 0.4 of it, and some lie between.", "The hybrid's gaps of these glasses can miss those of real films by about 2 eV either way. Silica's is 9.9 eV against a measured 8.9 (Afanas'ev and Stesmans, 2000), and MgO's barriers on GaN are 2.3 eV for holes and 0.1 for electrons, against a measured 1.2 and 2.8 (Supardan and colleagues, 2019)."], "against_photoemission": "This very pair wasn't compared. In the check's Al₂O₃ on 4H-SiC, the insulator's conduction edge over the channel's valence edge is 0.82 eV below one group's measured value, and the barrier for holes is 0.71 eV above one group's measured value. Nitrogen moves the valence edge, and this design may miss by another amount.", "quench_ps": 13.8, "partly_crystallised": false, "strongest_bragg_peak_of_the_cations": 0.309, "barriers_ev": {"electrons": 0.126, "holes": 2.812}, "r2scan_gap_at_one_k_point_ev": 1.814, "largest_force_left_ev_angstrom": 0.114, "structure_from_learned_potential": {"lattice_angstrom": [[9.228, 5.328, 0.0], [-9.228, 5.328, 0.0], [0.0, 0.0, 44.77]], "sites_fractional": [["Si", 0.0053, 0.5, 0.6124], ["Si", 0.1688, 0.8355, 0.613], ["Si", 0.9989, 0.9999, 0.6124], ["Si", 0.1639, 0.3331, 0.6117], ["Si", 0.3367, 0.671, 0.6133], ["Si", 0.3318, 0.1711, 0.6119], ["Si", 0.4991, 0.502, 0.6103], ["Si", 0.6676, 0.8349, 0.6122], ["Si", 0.5029, 0.002, 0.6133], ["Si", 0.6663, 0.3372, 0.6125], ["Si", 0.8316, 0.6693, 0.6125], ["Si", 0.8297, 0.169, 0.6118], ["C", 0.169, 0.6688, 0.5986], ["C", 0.3357, 0.0032, 0.5991], ["C", 0.1634, 0.1664, 0.5976], ["C", 0.3312, 0.5014, 0.5984], ["C", 0.5021, 0.8361, 0.598], ["C", 0.5009, 0.3357, 0.5976], ["C", 0.6666, 0.6691, 0.5973], ["C", 0.8335, 0.0017, 0.5987], ["C", 0.6642, 0.1699, 0.598], ["C", 0.836, 0.5027, 0.5996], ["C", 1.0, 0.8343, 0.5987], ["C", 0.9987, 0.3328, 0.5974], ["Si", 0.1672, 0.6671, 0.5563], ["Si", 0.334, 0.0005, 0.5566], ["Si", 0.1656, 0.1662, 0.5558], ["Si", 0.3326, 0.5004, 0.5561], ["Si", 0.5002, 0.8338, 0.5561], ["Si", 0.5003, 0.3333, 0.5557], ["Si", 0.6667, 0.6674, 0.5556], ["Si", 0.8334, 0.0003, 0.5562], ["Si", 0.6657, 0.1671, 0.556], ["Si", 0.8339, 0.5005, 0.5565], ["Si", 0.0, 0.8335, 0.5563], ["Si", 0.9997, 0.3331, 0.5557], ["C", 0.1667, 0.5, 0.5419], ["C", 0.3333, 0.8333, 0.5419], ["C", 0.1667, 1.0, 0.5419], ["C", 0.3333, 0.3333, 0.5419], ["C", 0.5, 0.6667, 0.5419], ["C", 0.5, 0.1667, 0.5419], ["C", 0.6667, 0.5, 0.5419], ["C", 0.8333, 0.8333, 0.5419], ["C", 0.6667, 1.0, 0.5419], ["C", 0.8333, 0.3333, 0.5419], ["C", 0.0, 0.6667, 0.5419], ["C", 0.0, 0.1667, 0.5419], ["Si", 0.1667, 0.5, 0.4996], ["Si", 0.3333, 0.8333, 0.4996], ["Si", 0.1667, 1.0, 0.4996], ["Si", 0.3333, 0.3333, 0.4996], ["Si", 0.5, 0.6667, 0.4996], ["Si", 0.5, 0.1667, 0.4996], ["Si", 0.6667, 0.5, 0.4996], ["Si", 0.8333, 0.8333, 0.4996], ["Si", 0.6667, 1.0, 0.4996], ["Si", 0.8333, 0.3333, 0.4996], ["Si", 0.0, 0.6667, 0.4996], ["Si", 0.0, 0.1667, 0.4996], ["C", 0.1667, 0.6667, 0.4855], ["C", 0.3333, 0.0, 0.4855], ["C", 0.1667, 0.1667, 0.4855], ["C", 0.3333, 0.5, 0.4855], ["C", 0.5, 0.8333, 0.4855], ["C", 0.5, 0.3333, 0.4855], ["C", 0.6667, 0.6667, 0.4855], ["C", 0.8333, 0.0, 0.4855], ["C", 0.6667, 0.1667, 0.4855], ["C", 0.8333, 0.5, 0.4855], ["C", 0.0, 0.8333, 0.4855], ["C", 0.0, 0.3333, 0.4855], ["Si", 0.1667, 0.6667, 0.4434], ["Si", 0.3333, 0.0, 0.4434], ["Si", 0.1667, 0.1667, 0.4434], ["Si", 0.3333, 0.5, 0.4434], ["Si", 0.5, 0.8333, 0.4434], ["Si", 0.5, 0.3333, 0.4434], ["Si", 0.6667, 0.6667, 0.4434], ["Si", 0.8333, 0.0, 0.4434], ["Si", 0.6667, 0.1667, 0.4434], ["Si", 0.8333, 0.5, 0.4434], ["Si", 0.0, 0.8333, 0.4434], ["Si", 0.0, 0.3333, 0.4434], ["C", 1.0, 0.5, 0.4295], ["C", 0.1667, 0.8333, 0.4295], ["C", 0.0, 0.0, 0.4295], ["C", 0.1667, 0.3333, 0.4295], ["C", 0.3333, 0.6667, 0.4295], ["C", 0.3333, 0.1667, 0.4295], ["C", 0.5, 0.5, 0.4295], ["C", 0.6667, 0.8333, 0.4295], ["C", 0.5, 1.0, 0.4295], ["C", 0.6667, 0.3333, 0.4295], ["C", 0.8333, 0.6667, 0.4295], ["C", 0.8333, 0.1667, 0.4295], ["Si", 1.0, 0.5, 0.3872], ["Si", 0.1667, 0.8333, 0.3872], ["Si", 0.0, 0.0, 0.3872], ["Si", 0.1667, 0.3333, 0.3872], ["Si", 0.3333, 0.6667, 0.3872], ["Si", 0.3333, 0.1667, 0.3872], ["Si", 0.5, 0.5, 0.3872], ["Si", 0.6667, 0.8333, 0.3872], ["Si", 0.5, 1.0, 0.3872], ["Si", 0.6667, 0.3333, 0.3872], ["Si", 0.8333, 0.6667, 0.3872], ["Si", 0.8333, 0.1667, 0.3872], ["C", 0.1667, 0.6667, 0.3731], ["C", 0.3333, 0.0, 0.3731], ["C", 0.1667, 0.1667, 0.3731], ["C", 0.3333, 0.5, 0.3731], ["C", 0.5, 0.8333, 0.3731], ["C", 0.5, 0.3333, 0.3731], ["C", 0.6667, 0.6667, 0.3731], ["C", 0.8333, 0.0, 0.3731], ["C", 0.6667, 0.1667, 0.3731], ["C", 0.8333, 0.5, 0.3731], ["C", 0.0, 0.8333, 0.3731], ["C", 0.0, 0.3333, 0.3731], ["H", 0.1667, 0.6667, 0.3492], ["H", 0.3333, 0.0, 0.3492], ["H", 0.1667, 0.1667, 0.3492], ["H", 0.3333, 0.5, 0.3492], ["H", 0.5, 0.8333, 0.3492], ["H", 0.5, 0.3333, 0.3492], ["H", 0.6667, 0.6667, 0.3492], ["H", 0.8333, 0.0, 0.3492], ["H", 0.6667, 0.1667, 0.3492], ["H", 0.8333, 0.5, 0.3492], ["H", 0.0, 0.8333, 0.3492], ["H", 0.0, 0.3333, 0.3492], ["Si", 0.9984, 0.5029, 1.0], ["Si", 0.1766, 0.8447, 0.9971], ["Si", 0.0069, 0.0053, 0.0017], ["Si", 0.1707, 0.3402, 0.9999], ["Si", 0.3409, 0.6677, 0.9978], ["Si", 0.3363, 0.1722, 0.0009], ["Si", 0.5003, 0.5012, 0.0005], ["Si", 0.6742, 0.8401, 0.9986], ["Si", 0.5096, 0.0048, 0.9982], ["Si", 0.6681, 0.3429, 1.0], ["Si", 0.8416, 0.6747, 0.0014], ["Si", 0.8365, 0.1714, 0.002], ["C", 0.1712, 0.672, 0.0111], ["C", 0.3415, 0.0058, 0.0131], ["C", 0.1705, 0.1718, 0.0146], ["C", 0.3374, 0.5039, 0.015], ["C", 0.5059, 0.8369, 0.0128], ["C", 0.5015, 0.3369, 0.015], ["C", 0.6706, 0.6715, 0.0127], ["C", 0.8371, 0.0036, 0.0145], ["C", 0.6701, 0.1741, 0.0137], ["C", 0.8352, 0.5058, 0.0146], ["C", 0.0082, 0.8389, 0.0145], ["C", 0.0019, 0.3377, 0.0148], ["Si", 0.1678, 0.6679, 0.0549], ["Si", 0.3348, 0.0005, 0.0556], ["Si", 0.1675, 0.1678, 0.0564], ["Si", 0.3339, 0.5007, 0.0563], ["Si", 0.501, 0.8336, 0.0554], ["Si", 0.4999, 0.3336, 0.0566], ["Si", 0.6668, 0.6678, 0.0558], ["Si", 0.8335, 0.0003, 0.0565], ["Si", 0.6667, 0.168, 0.056], ["Si", 0.8336, 0.5007, 0.0565], ["Si", 0.0021, 0.8341, 0.0563], ["Si", 0.0005, 0.3343, 0.0564], ["C", 0.1667, 0.5, 0.0702], ["C", 0.3333, 0.8333, 0.0702], ["C", 0.1667, 1.0, 0.0702], ["C", 0.3333, 0.3333, 0.0702], ["C", 0.5, 0.6667, 0.0702], ["C", 0.5, 0.1667, 0.0702], ["C", 0.6667, 0.5, 0.0702], ["C", 0.8333, 0.8333, 0.0702], ["C", 0.6667, 1.0, 0.0702], ["C", 0.8333, 0.3333, 0.0702], ["C", 0.0, 0.6667, 0.0702], ["C", 0.0, 0.1667, 0.0702], ["Si", 0.1667, 0.5, 0.1125], ["Si", 0.3333, 0.8333, 0.1125], ["Si", 0.1667, 1.0, 0.1125], ["Si", 0.3333, 0.3333, 0.1125], ["Si", 0.5, 0.6667, 0.1125], ["Si", 0.5, 0.1667, 0.1125], ["Si", 0.6667, 0.5, 0.1125], ["Si", 0.8333, 0.8333, 0.1125], ["Si", 0.6667, 1.0, 0.1125], ["Si", 0.8333, 0.3333, 0.1125], ["Si", 0.0, 0.6667, 0.1125], ["Si", 0.0, 0.1667, 0.1125], ["C", 0.1667, 0.6667, 0.1266], ["C", 0.3333, 0.0, 0.1266], ["C", 0.1667, 0.1667, 0.1266], ["C", 0.3333, 0.5, 0.1266], ["C", 0.5, 0.8333, 0.1266], ["C", 0.5, 0.3333, 0.1266], ["C", 0.6667, 0.6667, 0.1266], ["C", 0.8333, 0.0, 0.1266], ["C", 0.6667, 0.1667, 0.1266], ["C", 0.8333, 0.5, 0.1266], ["C", 0.0, 0.8333, 0.1266], ["C", 0.0, 0.3333, 0.1266], ["Si", 0.1667, 0.6667, 0.1687], ["Si", 0.3333, 0.0, 0.1687], ["Si", 0.1667, 0.1667, 0.1687], ["Si", 0.3333, 0.5, 0.1687], ["Si", 0.5, 0.8333, 0.1687], ["Si", 0.5, 0.3333, 0.1687], ["Si", 0.6667, 0.6667, 0.1687], ["Si", 0.8333, 0.0, 0.1687], ["Si", 0.6667, 0.1667, 0.1687], ["Si", 0.8333, 0.5, 0.1687], ["Si", 0.0, 0.8333, 0.1687], ["Si", 0.0, 0.3333, 0.1687], ["C", 1.0, 0.5, 0.1827], ["C", 0.1667, 0.8333, 0.1827], ["C", 0.0, 0.0, 0.1827], ["C", 0.1667, 0.3333, 0.1827], ["C", 0.3333, 0.6667, 0.1827], ["C", 0.3333, 0.1667, 0.1827], ["C", 0.5, 0.5, 0.1827], ["C", 0.6667, 0.8333, 0.1827], ["C", 0.5, 1.0, 0.1827], ["C", 0.6667, 0.3333, 0.1827], ["C", 0.8333, 0.6667, 0.1827], ["C", 0.8333, 0.1667, 0.1827], ["Si", 1.0, 0.5, 0.225], ["Si", 0.1667, 0.8333, 0.225], ["Si", 0.0, 0.0, 0.225], ["Si", 0.1667, 0.3333, 0.225], ["Si", 0.3333, 0.6667, 0.225], ["Si", 0.3333, 0.1667, 0.225], ["Si", 0.5, 0.5, 0.225], ["Si", 0.6667, 0.8333, 0.225], ["Si", 0.5, 1.0, 0.225], ["Si", 0.6667, 0.3333, 0.225], ["Si", 0.8333, 0.6667, 0.225], ["Si", 0.8333, 0.1667, 0.225], ["C", 0.1667, 0.6667, 0.239], ["C", 0.3333, 0.0, 0.239], ["C", 0.1667, 0.1667, 0.239], ["C", 0.3333, 0.5, 0.239], ["C", 0.5, 0.8333, 0.239], ["C", 0.5, 0.3333, 0.239], ["C", 0.6667, 0.6667, 0.239], ["C", 0.8333, 0.0, 0.239], ["C", 0.6667, 0.1667, 0.239], ["C", 0.8333, 0.5, 0.239], ["C", 0.0, 0.8333, 0.239], ["C", 0.0, 0.3333, 0.239], ["H", 0.1667, 0.6667, 0.2629], ["H", 0.3333, 0.0, 0.2629], ["H", 0.1667, 0.1667, 0.2629], ["H", 0.3333, 0.5, 0.2629], ["H", 0.5, 0.8333, 0.2629], ["H", 0.5, 0.3333, 0.2629], ["H", 0.6667, 0.6667, 0.2629], ["H", 0.8333, 0.0, 0.2629], ["H", 0.6667, 0.1667, 0.2629], ["H", 0.8333, 0.5, 0.2629], ["H", 0.0, 0.8333, 0.2629], ["H", 0.0, 0.3333, 0.2629], ["O", 0.5529, 0.6461, 0.8728], ["Al", 0.4186, 0.8726, 0.7318], ["Al", 0.1964, 0.7345, 0.8455], ["Ta", 0.3937, 0.1747, 0.8369], ["Al", 0.2822, 0.1504, 0.7697], ["O", 0.5215, 0.9963, 0.6502], ["O", 0.9942, 0.0928, 0.802], ["O", 0.8326, 0.0085, 0.9149], ["O", 0.9491, 0.6648, 0.7502], ["O", 0.5595, 0.5851, 0.8117], ["O", 0.1544, 0.3214, 0.6485], ["Al", 0.1665, 0.8872, 0.6845], ["O", 0.6615, 0.3899, 0.911], ["O", 0.2647, 0.4396, 0.8431], ["Ta", 0.1115, 0.7765, 0.7726], ["Al", 0.0556, 0.9147, 0.8723], ["Al", 0.0504, 0.2269, 0.7743], ["O", 0.5808, 0.1851, 0.6999], ["O", 0.6402, 0.4778, 0.764], ["Ta", 0.7155, 0.7071, 0.8459], ["O", 0.8246, 0.948, 0.7027], ["O", 0.705, 0.8668, 0.9609], ["O", 0.0826, 0.2233, 0.6974], ["N", 0.986, 0.3359, 0.9103], ["N", 0.4259, 0.1693, 0.7464], ["Al", 0.1617, 0.1647, 0.6681], ["O", 0.0248, 0.4873, 0.6483], ["O", 0.3591, 0.6553, 0.9623], ["O", 0.5941, 0.2094, 0.8568], ["O", 0.8893, 0.1462, 0.7516], ["O", 0.0043, 0.6026, 0.911], ["Ta", 0.6138, 0.3326, 0.7382], ["O", 0.6819, 0.6797, 0.6953], ["Al", 0.9086, 0.1318, 0.7118], ["N", 0.8832, 0.8998, 0.856], ["N", 0.7101, 0.0982, 0.8089], ["O", 0.6574, 0.3666, 0.9638], ["O", 0.4398, 0.3409, 0.8609], ["O", 0.1737, 0.8376, 0.6487], ["O", 0.1247, 0.5568, 0.8594], ["Al", 0.5858, 0.2076, 0.8978], ["O", 0.0852, 0.9616, 0.9119], ["Ta", 0.6108, 0.4876, 0.679], ["Al", 0.2502, 0.0275, 0.937], ["Al", 0.4909, 0.328, 0.9408], ["O", 0.9816, 0.7878, 0.6951], ["O", 0.5482, 0.9571, 0.7625], ["O", 0.8387, 0.1716, 0.9645], ["O", 0.098, 0.6855, 0.81], ["Ta", 0.0794, 0.4196, 0.6836], ["O", 0.855, 0.6886, 0.9644], ["O", 0.4168, 0.1409, 0.9157], ["Ta", 0.8805, 0.8751, 0.9339], ["Ta", 0.5051, 0.9136, 0.8101], ["O", 0.4334, 0.0504, 0.8103], ["O", 0.6689, 0.8371, 0.6495], ["O", 0.6668, 0.3429, 0.6503], ["Al", 0.3909, 0.1171, 0.7065], ["O", 0.317, 0.1857, 0.6472], ["O", 0.3896, 0.3897, 0.9165], ["O", 0.3421, 0.2517, 0.8043], ["O", 0.8395, 0.6989, 0.8071], ["Al", 0.9341, 0.6186, 0.7117], ["Ta", 0.3595, 0.5173, 0.8002], ["Al", 0.5097, 0.8341, 0.666], ["Al", 0.7145, 0.2234, 0.6722], ["O", 0.282, 0.5426, 0.9054], ["O", 0.3872, 0.7011, 0.7993], ["O", 0.0565, 0.5616, 0.7039], ["O", 0.2641, 0.7743, 0.7549], ["O", 0.965, 0.4766, 0.9638], ["O", 0.5249, 0.8278, 0.707], ["O", 0.8132, 0.174, 0.6474], ["Al", 0.1013, 0.5156, 0.8985], ["O", 0.3577, 0.6875, 0.6495], ["O", 0.9982, 0.997, 0.6505], ["O", 0.3814, 0.4976, 0.7604], ["O", 0.6917, 0.7711, 0.7575], ["O", 0.2237, 0.0471, 0.855], ["O", 0.192, 0.2364, 0.7524], ["Al", 0.6901, 0.0251, 0.9426], ["O", 0.7578, 0.4743, 0.705], ["O", 0.1212, 0.3893, 0.7969], ["N", 0.8101, 0.704, 0.9112], ["N", 0.1652, 0.3519, 0.9627], ["Al", 0.8498, 0.8295, 0.6736], ["O", 0.8736, 0.2701, 0.6977], ["Al", 0.3292, 0.4921, 0.9442], ["O", 0.0548, 0.7611, 0.8578], ["Al", 0.314, 0.3892, 0.7267], ["O", 0.2123, 0.0673, 0.6945], ["O", 0.193, 0.8769, 0.9611], ["O", 0.1539, 0.9656, 0.7756], ["Al", 0.6712, 0.8011, 0.721], ["O", 0.6513, 0.8557, 0.8265], ["Al", 0.6977, 0.6442, 0.7799], ["Ta", 0.8507, 0.033, 0.8298], ["O", 0.5389, 0.0077, 0.9624], ["O", 0.3825, 0.8449, 0.8449], ["O", 0.506, 0.5002, 0.6465], ["Al", 0.7212, 0.1212, 0.7677], ["O", 0.8149, 0.6758, 0.6488], ["O", 0.6807, 0.1171, 0.9078], ["O", 0.2547, 0.4865, 0.7048], ["O", 0.3387, 0.1805, 0.9637], ["Al", 0.0569, 0.4001, 0.835], ["Al", 0.754, 0.2477, 0.8358], ["Al", 0.8638, 0.1707, 0.8946], ["O", 0.8897, 0.4266, 0.8273], ["Al", 0.915, 0.6107, 0.8317], ["O", 0.3283, 0.9215, 0.7048], ["Al", 0.9971, 0.3339, 0.9496], ["Ta", 0.3852, 0.4709, 0.8787], ["N", 0.4615, 0.3766, 0.7058], ["Ta", 0.8319, 0.5546, 0.9294], ["O", 0.0098, 0.9952, 0.9654], ["O", 0.738, 0.2826, 0.7572], ["O", 0.4848, 0.4821, 0.9638], ["O", 0.7657, 0.5713, 0.8558], ["N", 0.9017, 0.2084, 0.8532]]}, "structure_after_r2scan": {"lattice_angstrom": [[9.228, 5.328, 0.0], [-9.228, 5.328, 0.0], [0.0, 0.0, 44.77]], "sites_fractional": [["Si", 0.0045, 0.4973, 0.6123], ["Si", 0.1653, 0.8312, 0.6128], ["Si", 0.9951, 0.9944, 0.6121], ["Si", 0.1612, 0.3282, 0.6118], ["Si", 0.3342, 0.6683, 0.613], ["Si", 0.3289, 0.167, 0.6124], ["Si", 0.4965, 0.4986, 0.6101], ["Si", 0.6665, 0.8315, 0.6119], ["Si", 0.5039, 0.0004, 0.6129], ["Si", 0.6631, 0.3332, 0.6124], ["Si", 0.8293, 0.6646, 0.6121], ["Si", 0.832, 0.1702, 0.6113], ["C", 0.1673, 0.6665, 0.5984], ["C", 0.3348, 0.0002, 0.5998], ["C", 0.1614, 0.1622, 0.5978], ["C", 0.3288, 0.4983, 0.5987], ["C", 0.5011, 0.8339, 0.5982], ["C", 0.4979, 0.332, 0.5978], ["C", 0.6643, 0.6657, 0.5972], ["C", 0.8316, 0.0, 0.5988], ["C", 0.6639, 0.1675, 0.598], ["C", 0.8339, 0.4985, 0.5998], ["C", 0.9979, 0.8307, 0.5983], ["C", 0.9992, 0.3317, 0.5969], ["Si", 0.1669, 0.6665, 0.5563], ["Si", 0.3341, 0.0001, 0.5567], ["Si", 0.1652, 0.1655, 0.5559], ["Si", 0.3319, 0.4997, 0.5561], ["Si", 0.5002, 0.8335, 0.556], ["Si", 0.4997, 0.3326, 0.5558], ["Si", 0.6663, 0.6668, 0.5556], ["Si", 0.8332, 0.0001, 0.5561], ["Si", 0.6656, 0.1668, 0.5559], ["Si", 0.8336, 0.4996, 0.5565], ["Si", 0.9997, 0.8328, 0.5561], ["Si", 0.0, 0.333, 0.5555], ["C", 0.1667, 0.5, 0.5419], ["C", 0.3333, 0.8333, 0.5419], ["C", 0.1667, 1.0, 0.5419], ["C", 0.3333, 0.3333, 0.5419], ["C", 0.5, 0.6667, 0.5419], ["C", 0.5, 0.1667, 0.5419], ["C", 0.6667, 0.5, 0.5419], ["C", 0.8333, 0.8333, 0.5419], ["C", 0.6667, 1.0, 0.5419], ["C", 0.8333, 0.3333, 0.5419], ["C", 0.0, 0.6667, 0.5419], ["C", 0.0, 0.1667, 0.5419], ["Si", 0.1667, 0.5, 0.4996], ["Si", 0.3333, 0.8333, 0.4996], ["Si", 0.1667, 1.0, 0.4996], ["Si", 0.3333, 0.3333, 0.4996], ["Si", 0.5, 0.6667, 0.4996], ["Si", 0.5, 0.1667, 0.4996], ["Si", 0.6667, 0.5, 0.4996], ["Si", 0.8333, 0.8333, 0.4996], ["Si", 0.6667, 1.0, 0.4996], ["Si", 0.8333, 0.3333, 0.4996], ["Si", 0.0, 0.6667, 0.4996], ["Si", 0.0, 0.1667, 0.4996], ["C", 0.1667, 0.6667, 0.4855], ["C", 0.3333, 0.0, 0.4855], ["C", 0.1667, 0.1667, 0.4855], ["C", 0.3333, 0.5, 0.4855], ["C", 0.5, 0.8333, 0.4855], ["C", 0.5, 0.3333, 0.4855], ["C", 0.6667, 0.6667, 0.4855], ["C", 0.8333, 0.0, 0.4855], ["C", 0.6667, 0.1667, 0.4855], ["C", 0.8333, 0.5, 0.4855], ["C", 0.0, 0.8333, 0.4855], ["C", 0.0, 0.3333, 0.4855], ["Si", 0.1667, 0.6667, 0.4434], ["Si", 0.3333, 0.0, 0.4434], ["Si", 0.1667, 0.1667, 0.4434], ["Si", 0.3333, 0.5, 0.4434], ["Si", 0.5, 0.8333, 0.4434], ["Si", 0.5, 0.3333, 0.4434], ["Si", 0.6667, 0.6667, 0.4434], ["Si", 0.8333, 0.0, 0.4434], ["Si", 0.6667, 0.1667, 0.4434], ["Si", 0.8333, 0.5, 0.4434], ["Si", 0.0, 0.8333, 0.4434], ["Si", 0.0, 0.3333, 0.4434], ["C", 1.0, 0.5, 0.4295], ["C", 0.1667, 0.8333, 0.4295], ["C", 0.0, 0.0, 0.4295], ["C", 0.1667, 0.3333, 0.4295], ["C", 0.3333, 0.6667, 0.4295], ["C", 0.3333, 0.1667, 0.4295], ["C", 0.5, 0.5, 0.4295], ["C", 0.6667, 0.8333, 0.4295], ["C", 0.5, 1.0, 0.4295], ["C", 0.6667, 0.3333, 0.4295], ["C", 0.8333, 0.6667, 0.4295], ["C", 0.8333, 0.1667, 0.4295], ["Si", 1.0, 0.5, 0.3872], ["Si", 0.1667, 0.8333, 0.3872], ["Si", 0.0, 0.0, 0.3872], ["Si", 0.1667, 0.3333, 0.3872], ["Si", 0.3333, 0.6667, 0.3872], ["Si", 0.3333, 0.1667, 0.3872], ["Si", 0.5, 0.5, 0.3872], ["Si", 0.6667, 0.8333, 0.3872], ["Si", 0.5, 1.0, 0.3872], ["Si", 0.6667, 0.3333, 0.3872], ["Si", 0.8333, 0.6667, 0.3872], ["Si", 0.8333, 0.1667, 0.3872], ["C", 0.1667, 0.6667, 0.3731], ["C", 0.3333, 0.0, 0.3731], ["C", 0.1667, 0.1667, 0.3731], ["C", 0.3333, 0.5, 0.3731], ["C", 0.5, 0.8333, 0.3731], ["C", 0.5, 0.3333, 0.3731], ["C", 0.6667, 0.6667, 0.3731], ["C", 0.8333, 0.0, 0.3731], ["C", 0.6667, 0.1667, 0.3731], ["C", 0.8333, 0.5, 0.3731], ["C", 0.0, 0.8333, 0.3731], ["C", 0.0, 0.3333, 0.3731], ["H", 0.1667, 0.6667, 0.3492], ["H", 0.3333, 0.0, 0.3492], ["H", 0.1667, 0.1667, 0.3492], ["H", 0.3333, 0.5, 0.3492], ["H", 0.5, 0.8333, 0.3492], ["H", 0.5, 0.3333, 0.3492], ["H", 0.6667, 0.6667, 0.3492], ["H", 0.8333, 0.0, 0.3492], ["H", 0.6667, 0.1667, 0.3492], ["H", 0.8333, 0.5, 0.3492], ["H", 0.0, 0.8333, 0.3492], ["H", 0.0, 0.3333, 0.3492], ["Si", 0.9952, 0.4967, 0.9999], ["Si", 0.1716, 0.8385, 0.9975], ["Si", 0.0021, 0.9995, 0.001], ["Si", 0.167, 0.3354, 0.9999], ["Si", 0.3371, 0.6645, 0.9978], ["Si", 0.3342, 0.1661, 0.9998], ["Si", 0.4969, 0.4985, 0.0011], ["Si", 0.6696, 0.8345, 0.9995], ["Si", 0.5054, 0.0001, 0.9986], ["Si", 0.6672, 0.341, 0.001], ["Si", 0.8393, 0.6698, 0.0017], ["Si", 0.8321, 0.1654, 0.0021], ["C", 0.1675, 0.667, 0.0109], ["C", 0.338, 0.0012, 0.0129], ["C", 0.1684, 0.167, 0.0135], ["C", 0.334, 0.5005, 0.015], ["C", 0.5021, 0.8328, 0.0131], ["C", 0.498, 0.3327, 0.0146], ["C", 0.6681, 0.6669, 0.0129], ["C", 0.8342, 0.9994, 0.0145], ["C", 0.6671, 0.1708, 0.0136], ["C", 0.8345, 0.5026, 0.015], ["C", 0.0049, 0.8352, 0.0145], ["C", 0.9986, 0.3324, 0.0147], ["Si", 0.1669, 0.6669, 0.0549], ["Si", 0.3342, 1.0, 0.0556], ["Si", 0.1672, 0.1668, 0.056], ["Si", 0.3332, 0.5001, 0.0563], ["Si", 0.5001, 0.8328, 0.0556], ["Si", 0.4989, 0.3326, 0.0565], ["Si", 0.6664, 0.6669, 0.056], ["Si", 0.8333, 0.9997, 0.0565], ["Si", 0.6663, 0.1675, 0.0561], ["Si", 0.8338, 0.5004, 0.0567], ["Si", 0.0015, 0.8336, 0.0564], ["Si", 0.9998, 0.3333, 0.0565], ["C", 0.1667, 0.5, 0.0702], ["C", 0.3333, 0.8333, 0.0702], ["C", 0.1667, 1.0, 0.0702], ["C", 0.3333, 0.3333, 0.0702], ["C", 0.5, 0.6667, 0.0702], ["C", 0.5, 0.1667, 0.0702], ["C", 0.6667, 0.5, 0.0702], ["C", 0.8333, 0.8333, 0.0702], ["C", 0.6667, 1.0, 0.0702], ["C", 0.8333, 0.3333, 0.0702], ["C", 0.0, 0.6667, 0.0702], ["C", 0.0, 0.1667, 0.0702], ["Si", 0.1667, 0.5, 0.1125], ["Si", 0.3333, 0.8333, 0.1125], ["Si", 0.1667, 1.0, 0.1125], ["Si", 0.3333, 0.3333, 0.1125], ["Si", 0.5, 0.6667, 0.1125], ["Si", 0.5, 0.1667, 0.1125], ["Si", 0.6667, 0.5, 0.1125], ["Si", 0.8333, 0.8333, 0.1125], ["Si", 0.6667, 1.0, 0.1125], ["Si", 0.8333, 0.3333, 0.1125], ["Si", 0.0, 0.6667, 0.1125], ["Si", 0.0, 0.1667, 0.1125], ["C", 0.1667, 0.6667, 0.1266], ["C", 0.3333, 0.0, 0.1266], ["C", 0.1667, 0.1667, 0.1266], ["C", 0.3333, 0.5, 0.1266], ["C", 0.5, 0.8333, 0.1266], ["C", 0.5, 0.3333, 0.1266], ["C", 0.6667, 0.6667, 0.1266], ["C", 0.8333, 0.0, 0.1266], ["C", 0.6667, 0.1667, 0.1266], ["C", 0.8333, 0.5, 0.1266], ["C", 0.0, 0.8333, 0.1266], ["C", 0.0, 0.3333, 0.1266], ["Si", 0.1667, 0.6667, 0.1687], ["Si", 0.3333, 0.0, 0.1687], ["Si", 0.1667, 0.1667, 0.1687], ["Si", 0.3333, 0.5, 0.1687], ["Si", 0.5, 0.8333, 0.1687], ["Si", 0.5, 0.3333, 0.1687], ["Si", 0.6667, 0.6667, 0.1687], ["Si", 0.8333, 0.0, 0.1687], ["Si", 0.6667, 0.1667, 0.1687], ["Si", 0.8333, 0.5, 0.1687], ["Si", 0.0, 0.8333, 0.1687], ["Si", 0.0, 0.3333, 0.1687], ["C", 1.0, 0.5, 0.1827], ["C", 0.1667, 0.8333, 0.1827], ["C", 0.0, 0.0, 0.1827], ["C", 0.1667, 0.3333, 0.1827], ["C", 0.3333, 0.6667, 0.1827], ["C", 0.3333, 0.1667, 0.1827], ["C", 0.5, 0.5, 0.1827], ["C", 0.6667, 0.8333, 0.1827], ["C", 0.5, 1.0, 0.1827], ["C", 0.6667, 0.3333, 0.1827], ["C", 0.8333, 0.6667, 0.1827], ["C", 0.8333, 0.1667, 0.1827], ["Si", 1.0, 0.5, 0.225], ["Si", 0.1667, 0.8333, 0.225], ["Si", 0.0, 0.0, 0.225], ["Si", 0.1667, 0.3333, 0.225], ["Si", 0.3333, 0.6667, 0.225], ["Si", 0.3333, 0.1667, 0.225], ["Si", 0.5, 0.5, 0.225], ["Si", 0.6667, 0.8333, 0.225], ["Si", 0.5, 1.0, 0.225], ["Si", 0.6667, 0.3333, 0.225], ["Si", 0.8333, 0.6667, 0.225], ["Si", 0.8333, 0.1667, 0.225], ["C", 0.1667, 0.6667, 0.239], ["C", 0.3333, 0.0, 0.239], ["C", 0.1667, 0.1667, 0.239], ["C", 0.3333, 0.5, 0.239], ["C", 0.5, 0.8333, 0.239], ["C", 0.5, 0.3333, 0.239], ["C", 0.6667, 0.6667, 0.239], ["C", 0.8333, 0.0, 0.239], ["C", 0.6667, 0.1667, 0.239], ["C", 0.8333, 0.5, 0.239], ["C", 0.0, 0.8333, 0.239], ["C", 0.0, 0.3333, 0.239], ["H", 0.1667, 0.6667, 0.2629], ["H", 0.3333, 0.0, 0.2629], ["H", 0.1667, 0.1667, 0.2629], ["H", 0.3333, 0.5, 0.2629], ["H", 0.5, 0.8333, 0.2629], ["H", 0.5, 0.3333, 0.2629], ["H", 0.6667, 0.6667, 0.2629], ["H", 0.8333, 0.0, 0.2629], ["H", 0.6667, 0.1667, 0.2629], ["H", 0.8333, 0.5, 0.2629], ["H", 0.0, 0.8333, 0.2629], ["H", 0.0, 0.3333, 0.2629], ["O", 0.5236, 0.6132, 0.8723], ["Al", 0.3944, 0.8456, 0.7312], ["Al", 0.1677, 0.7025, 0.8446], ["Ta", 0.3635, 0.1409, 0.8375], ["Al", 0.2568, 0.1184, 0.7695], ["O", 0.5359, 0.0014, 0.6509], ["O", 0.9617, 0.055, 0.8025], ["O", 0.8126, 0.9854, 0.9151], ["O", 0.921, 0.6372, 0.7502], ["O", 0.5255, 0.549, 0.8113], ["O", 0.1422, 0.3048, 0.6485], ["Al", 0.1445, 0.8648, 0.6843], ["O", 0.625, 0.3555, 0.9132], ["O", 0.2343, 0.4078, 0.8432], ["Ta", 0.0871, 0.7442, 0.7716], ["Al", 0.0266, 0.8816, 0.8717], ["Al", 0.0205, 0.1898, 0.7748], ["O", 0.5561, 0.1674, 0.6991], ["O", 0.6099, 0.4433, 0.7646], ["Ta", 0.6863, 0.6708, 0.8457], ["O", 0.805, 0.918, 0.7033], ["O", 0.6934, 0.8544, 0.9618], ["O", 0.0572, 0.1957, 0.6974], ["N", 0.9741, 0.3114, 0.9099], ["N", 0.4016, 0.1399, 0.7462], ["Al", 0.1469, 0.1472, 0.6676], ["O", 0.0267, 0.4855, 0.6482], ["O", 0.3535, 0.6515, 0.9621], ["O", 0.5681, 0.1824, 0.857], ["O", 0.8603, 0.1114, 0.7523], ["O", 0.9751, 0.5732, 0.9103], ["Ta", 0.5911, 0.3014, 0.7387], ["O", 0.6569, 0.6514, 0.6946], ["Al", 0.8838, 0.1008, 0.7124], ["N", 0.8514, 0.8633, 0.8564], ["N", 0.681, 0.0655, 0.8096], ["O", 0.6579, 0.3749, 0.9649], ["O", 0.403, 0.3055, 0.862], ["O", 0.1643, 0.8284, 0.6484], ["O", 0.0949, 0.5256, 0.8589], ["Al", 0.5529, 0.1734, 0.8981], ["O", 0.0566, 0.9283, 0.9114], ["Ta", 0.5791, 0.455, 0.6795], ["Al", 0.2354, 0.0052, 0.9355], ["Al", 0.4874, 0.3367, 0.9429], ["O", 0.9615, 0.763, 0.6954], ["O", 0.519, 0.9244, 0.7631], ["O", 0.8305, 0.1597, 0.9644], ["O", 0.0692, 0.6525, 0.8092], ["Ta", 0.0417, 0.3834, 0.6825], ["O", 0.8549, 0.6788, 0.9646], ["O", 0.3734, 0.0759, 0.9089], ["Ta", 0.8633, 0.8532, 0.9343], ["Ta", 0.4764, 0.8796, 0.8102], ["O", 0.4043, 0.0163, 0.811], ["O", 0.6671, 0.8302, 0.6496], ["O", 0.6512, 0.3263, 0.6503], ["Al", 0.3669, 0.0949, 0.7059], ["O", 0.31, 0.1761, 0.6481], ["O", 0.3735, 0.3753, 0.9176], ["O", 0.3152, 0.2178, 0.8044], ["O", 0.8039, 0.6616, 0.8076], ["Al", 0.9056, 0.5917, 0.7117], ["Ta", 0.3262, 0.4827, 0.7997], ["Al", 0.5081, 0.8272, 0.6658], ["Al", 0.6838, 0.1884, 0.6703], ["O", 0.2617, 0.5259, 0.9055], ["O", 0.3544, 0.6672, 0.7991], ["O", 0.0125, 0.5168, 0.7046], ["O", 0.2367, 0.7398, 0.753], ["O", 0.9565, 0.4631, 0.9638], ["O", 0.5109, 0.8119, 0.7068], ["O", 0.825, 0.1906, 0.6471], ["Al", 0.0788, 0.4925, 0.8982], ["O", 0.3562, 0.6885, 0.649], ["O", 0.9875, 0.9842, 0.6501], ["O", 0.3435, 0.4623, 0.76], ["O", 0.6603, 0.7365, 0.7574], ["O", 0.1871, 0.014, 0.8531], ["O", 0.1609, 0.2, 0.7526], ["Al", 0.6793, 0.0103, 0.9433], ["O", 0.7277, 0.4497, 0.7064], ["O", 0.0891, 0.3516, 0.7972], ["N", 0.7742, 0.6718, 0.9137], ["N", 0.1589, 0.3465, 0.9627], ["Al", 0.8292, 0.8083, 0.6727], ["O", 0.8351, 0.2279, 0.6989], ["Al", 0.319, 0.4881, 0.9441], ["O", 0.0257, 0.7283, 0.8572], ["Al", 0.2743, 0.3552, 0.7257], ["O", 0.1897, 0.0444, 0.6941], ["O", 0.1829, 0.8647, 0.9614], ["O", 0.1309, 0.9329, 0.7755], ["Al", 0.6487, 0.7709, 0.7207], ["O", 0.6234, 0.821, 0.8258], ["Al", 0.6642, 0.6094, 0.78], ["Ta", 0.8206, 0.9988, 0.8305], ["O", 0.5316, 0.0009, 0.9627], ["O", 0.3545, 0.8091, 0.8449], ["O", 0.4953, 0.4914, 0.6465], ["Al", 0.6933, 0.0875, 0.7683], ["O", 0.8098, 0.667, 0.648], ["O", 0.664, 0.0994, 0.9084], ["O", 0.2171, 0.4563, 0.7044], ["O", 0.343, 0.1709, 0.9616], ["Al", 0.028, 0.3667, 0.8353], ["Al", 0.7253, 0.2159, 0.8361], ["Al", 0.8435, 0.1475, 0.8949], ["O", 0.8609, 0.3939, 0.8271], ["Al", 0.8867, 0.5769, 0.8314], ["O", 0.3074, 0.899, 0.7045], ["Al", 0.9879, 0.3191, 0.9495], ["Ta", 0.3556, 0.4412, 0.8791], ["N", 0.4269, 0.3473, 0.7058], ["Ta", 0.8087, 0.5285, 0.9311], ["O", 0.9984, 0.9848, 0.9645], ["O", 0.7104, 0.2503, 0.7589], ["O", 0.4786, 0.481, 0.9641], ["O", 0.7391, 0.5387, 0.8566], ["N", 0.8747, 0.1775, 0.8533]]}, "definitions": "The barrier for holes is the channel's valence edge less the insulator's, and that for electrons is the insulator's conduction edge less the channel's. By our own rule, the glass's valence edge passes over one filled level for every 20 anions, which in oxides usually puts it 0.2 to 0.7 eV under the highest, and with nitrogen can put it further. Its conduction edge passes over up to as many empty levels that are spread over fewer than ten atoms.", "run_times": ["r²SCAN and HSE06 on the channel's crystal (8 atoms): 8 s on 16 vCPUs (Intel Xeon).", "melt, quench and vibrations of the glass with PET-MAD, 6 runs (117 atoms): 2,170 to 2,951 s each on 4 vCPUs (AMD EPYC).", "r²SCAN relaxation of the glass in the DFT code, 6 runs (117 atoms): 241 to 539 s each on 16 vCPUs (AMD EPYC, Intel Xeon).", "levels of the glass in the DFT code, once with HSE06 and twice with dielectric-dependent PBE0, 6 runs (117 atoms): 189 to 455 s each on 16 vCPUs (AMD EPYC).", "melt and quench of the insulator on the channel with PET-MAD, 10 runs (288 atoms): 1,236 to 1,869 s each on 16 vCPUs (AMD EPYC).", "r²SCAN relaxation of the stack in the DFT code, 10 runs (384 atoms): 249 to 500 s each on 16 vCPUs (AMD EPYC, Intel Xeon)."]}